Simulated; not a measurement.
{"formula": "Mn2Pd3Au2", "space_group": "C2/m", "property": "Bader charges", "method": {"name": "r²SCAN, with Bader's analysis of the density", "program": "our DFT code", "known_error": "In our tests on over 100 crystals, our DFT code's and VASP's mean charges of an element differed by 0.01 e in the median, and by about 0.3 e at most, in perchlorates, where our DFT code's match a calculation with all the electrons."}, "notes": ["A Bader charge is not an oxidation state: in a salt it's usually smaller, and in an alloy it also counts how the atoms share the space.", "Our own script averages the atoms' charges, and gives any maximum of the density on a bond between two like atoms of a non-metal or metalloid to those atoms.", "Electrons between the atoms, as in an electride, count as an atom's unless the density has a maximum there.", "The values leave out spin–orbit coupling.", "The remaining notes are on the crystal's structure and ground state.", "r²SCAN can give a metal moments that are too large, or that the real one lacks, and can choose the wrong order."], "values": {"mean_charges_e": {"Mn": 0.99, "Pd": -0.32, "Au": -0.51}, "mean_basin_volumes_Å3": {"Mn": 11.1, "Pd": 16.3, "Au": 19.2}}, "structure": {"cell": {"a": 8.955, "b": 3.894, "c": 6.354, "beta": 98.26}, "sites": [["Mn", "4i", 0.4244, 0, 0.2649], ["Pd", "2a", 0, 0, 0], ["Pd", "4i", 0.2817, 0, 0.8558], ["Au", "4i", 0.1378, 0, 0.4245]], "relaxed_in": "r²SCAN", "starting_structure": "a calculated one from the Alexandria database"}, "ground_state": {"method": "r²SCAN", "program": "our DFT code", "energy_above_hull_meV_per_atom": 54, "magnetic_order": "antiferromagnetic"}, "run_times": {"this_property": ["Our DFT code, r²SCAN single point with Bader charges (14 atoms, 432 k-points, spin-polarised): 60 s on 16 vCPUs (AMD EPYC)."]}}